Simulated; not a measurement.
{"formula": "Y6BSe3S2", "space_group": "C2/m", "property": "surface energy and work function", "of": {"face": "(1 0 -1)", "termination": "Y, with Y4BSe3S2 at 0.22 Å beneath it as cut"}, "method": {"name": "r²SCAN on a slab", "program": "dft", "known_error": "In our r²SCAN tests, work functions were 0.2 eV too low on average and up to 0.7 (37 faces of 16 crystals), and five elements' mean surface energies within 21% of measurement; compounds' are untested."}, "notes": ["The surface stress is rough: in our test on one face of a metal, it went from 0.8 to 1.9 N/m with the mesh and the thickness.", "The cut breaks 8.4 Y–Y (3.64 to 3.70 Å), 6.3 Y–Se (2.88 to 3.05 Å), 4.2 Y–S (2.78 Å) and 2.1 Y–B (2.60 Å) bonds per nm², for the two new faces together.", "The slab is bare and stoichiometric. A learned potential (PET-OMat) chose its cut and starting positions, from which r²SCAN relaxed it. A reconstruction may have been missed, and no other thickness was tried."], "values": {"surface_energy_J_per_m2": 0.75, "work_function_eV": 2.59, "tensile_surface_stress_averaged_over_directions_N_per_m": 1.4, "outer_atoms_move_out_from_slab_middle_A": {"Y": -0.38}}, "structure": {"cell": {"a": 6.865, "b": 11.875, "c": 6.984, "beta": 109.06}, "sites": [["Y", "4i", 0.2359, 0, 0.7756], ["Y", "8j", 0.2296, 0.1559, 0.2219], ["B", "2a", 0, 0, 0], ["Se", "2d", 0, 0.5, 0.5], ["Se", "4h", 0, 0.1722, 0.5], ["S", "4g", 0, 0.3341, 0]], "relaxed_in": "r²SCAN", "starting_structure": "a guess, made by putting other elements into another crystal's structure, and relaxing or resizing it with learned potentials", "slab": {"atoms": 48, "thickness_A": 11.3, "surface_cell": {"a": 8.04, "b": 11.87, "gamma": 90.0}}}, "ground_state": {"method": "r²SCAN", "program": "dft", "energy_above_hull_meV_per_atom": 0, "magnetic_order": "none"}, "run_times": {"this_property": ["The learned potential PET-OMat, first guess at the structure, which DFT may not use (12 atoms): 8 s on 4 vCPUs (Intel Xeon).", "The learned potential PET-OMat, screening and relaxations of candidate slabs, 3 runs (at most 112 atoms): from 25 s (1 face) to 4.1 min (17 faces) on 16 vCPUs, summing to 5.2 min.", "r²SCAN relaxation in a fixed cell, 3 runs (cell with vacuum): from 36 s (24 atoms, 36 k-points, 5 steps) to 67 s (48 atoms, 20 k-points, 6 steps) on 16 vCPUs, summing to 2.6 min.", "r²SCAN single point, 6 runs: from 19 s (24 atoms, 64 k-points, cell with vacuum) to 69 s (48 atoms, 35 k-points, cell with vacuum) on 16 vCPUs, summing to 4.5 min.", "Together these used 3.3 vCPU-hours.", "These runs were for 3 cuts of its faces together."]}}